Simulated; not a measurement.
{"series": "Guests making the same hops into vacancies of amorphous WSi₂: hop 2, between sites of W", "what_changes": "the guest", "about": "These values are gathered from the members' own records, and the series may have further members that aren't given here. A pair of members is compared in the methods that have both. The methods disagree on it if two put it in opposite orders, each by more than any stated margin, and it's otherwise too close to tell if one is within that margin. Signs are counted likewise. A percentage is null where the mean size is within the margin. Agreement between methods doesn't show that they're right.", "quantities": [{"quantity": "the energy of putting the guest on that site, against both elements, in eV", "methods_and_checks": ["Plane-wave PAW DFT, on paths that a learned potential proposed, in cells of 100 to 120 atoms that learned potentials quenched. The other methods are single points on them, and PBEsol's and RPBE's are scaled to their own volumes. This sort of host hasn't been checked. In metallic glasses, changes between guests in the main method's mean activation over the host's own atom missed those in measured activation energies of diffusion by 105% of their size. Sites differ, and one guest's barriers in one host scatter by a median 60% of their mean."], "members": [{"member": "Li", "r²SCAN": 0.02, "PBEsol": 0.01, "RPBE": -0.03}, {"member": "Be", "r²SCAN": 0.67, "RPBE": 0.5}, {"member": "B", "note": "With no vacancy beside it, the guest slid 1.2 Å off the site.", "r²SCAN": 1.15, "PBEsol": 1.06, "RPBE": 1.03}, {"member": "Na", "r²SCAN": 2.02, "PBEsol": 2.1, "RPBE": 2.08}, {"member": "Mg", "r²SCAN": 0.79, "PBEsol": 0.76, "RPBE": 0.71}, {"member": "Al", "r²SCAN": 0.45, "PBEsol": 0.39, "RPBE": 0.36}, {"member": "Si", "r²SCAN": 1.39, "PBEsol": 1.04, "RPBE": 1.16}, {"member": "P", "r²SCAN": 1.24, "PBEsol": 0.89, "RPBE": 1.06}, {"member": "K", "r²SCAN": 4.67, "PBEsol": 4.55, "RPBE": 4.74}, {"member": "Ti", "r²SCAN": -1.28, "PBEsol": -1.25, "RPBE": -1.18}, {"member": "V", "r²SCAN": -1.02, "PBEsol": -0.93, "RPBE": -0.91}, {"member": "Cr"}, {"member": "Fe"}, {"member": "Co"}, {"member": "Ni"}, {"member": "Cu", "r²SCAN": 0.64, "PBEsol": 0.52, "RPBE": 0.53}, {"member": "Zn", "r²SCAN": 1.07, "PBEsol": 0.94}, {"member": "Ga", "r²SCAN": 1.28, "PBEsol": 1.08, "RPBE": 1.14}, {"member": "Ge", "r²SCAN": 1.86, "PBEsol": 1.45, "RPBE": 1.58}, {"member": "Y", "r²SCAN": 0.82, "PBEsol": 0.76, "RPBE": 0.75}, {"member": "Zr", "r²SCAN": -0.37, "PBEsol": -0.47, "RPBE": -0.45}, {"member": "Nb", "r²SCAN": -0.59, "PBEsol": -0.57, "RPBE": -0.59}, {"member": "Mo", "r²SCAN": -0.5, "PBEsol": -0.49, "RPBE": -0.49}, {"member": "Ru", "r²SCAN": -0.91, "PBEsol": -0.83, "RPBE": -0.85}, {"member": "Rh", "r²SCAN": -0.95, "PBEsol": -0.95, "RPBE": -0.93}, {"member": "Pd", "r²SCAN": -0.08, "PBEsol": -0.32, "RPBE": -0.22}, {"member": "Ag", "r²SCAN": 1.73, "PBEsol": 1.39, "RPBE": 1.49}, {"member": "In", "r²SCAN": 2.38, "PBEsol": 2.21, "RPBE": 2.3}, {"member": "Sn", "r²SCAN": 2.77, "PBEsol": 2.5, "RPBE": 2.53}, {"member": "Sb", "r²SCAN": 3.34, "PBEsol": 2.9, "RPBE": 2.96}, {"member": "La", "r²SCAN": 2.21, "PBEsol": 2.06, "RPBE": 1.98}, {"member": "Hf", "r²SCAN": -0.48, "PBEsol": -0.5, "RPBE": -0.45}, {"member": "Ta", "r²SCAN": -0.44, "PBEsol": -0.4, "RPBE": -0.41}, {"member": "Re", "r²SCAN": -0.37, "PBEsol": -0.26, "RPBE": -0.28}, {"member": "Ir", "r²SCAN": -0.67, "PBEsol": -0.6, "RPBE": -0.63}, {"member": "Pt", "r²SCAN": -0.28, "PBEsol": -0.45, "RPBE": -0.44}, {"member": "Au", "r²SCAN": 1.39, "PBEsol": 1.04, "RPBE": 1.13}, {"member": "Bi", "r²SCAN": 4.48, "PBEsol": 3.99, "RPBE": 4.03}]}, {"quantity": "the guest's binding to the vacancy, positive where they attract, in eV", "methods_and_checks": ["Plane-wave PAW DFT, on paths that a learned potential proposed, in cells of 100 to 120 atoms that learned potentials quenched. The other methods are single points on them, and PBEsol's and RPBE's are scaled to their own volumes. This sort of host hasn't been checked. In metallic glasses, changes between guests in the main method's mean activation over the host's own atom missed those in measured activation energies of diffusion by 105% of their size. Sites differ, and one guest's barriers in one host scatter by a median 60% of their mean."], "members": [{"member": "Li", "r²SCAN": -0.08, "PBEsol": -0.17, "RPBE": -0.13}, {"member": "Be", "r²SCAN": -0.02, "PBEsol": -0.07, "RPBE": -0.09}, {"member": "B", "note": "Beside the vacancy the guest led to an arrangement that is lower for the host's own atom too, and that gain would count as binding."}, {"member": "Na", "note": "Its record lists a doubt.", "r²SCAN": 0.62, "PBEsol": 0.09, "RPBE": 0.28}, {"member": "Mg", "r²SCAN": 0.32, "PBEsol": -0.13, "RPBE": 0.01}, {"member": "Al", "r²SCAN": -0.11, "PBEsol": -0.15, "RPBE": -0.16}, {"member": "Si", "r²SCAN": 0.07, "PBEsol": 0.05, "RPBE": 0.01}, {"member": "P", "r²SCAN": 0.63, "PBEsol": 0.27, "RPBE": 0.4}, {"member": "K", "note": "Its record lists a doubt.", "r²SCAN": 2.55, "PBEsol": 2.02, "RPBE": 2.16}, {"member": "Ti", "r²SCAN": -0.04, "PBEsol": -0.07, "RPBE": -0.06}, {"member": "V", "r²SCAN": -0.07, "PBEsol": -0.07, "RPBE": -0.07}, {"member": "Cr"}, {"member": "Fe"}, {"member": "Co"}, {"member": "Ni"}, {"member": "Cu", "r²SCAN": 0.21, "PBEsol": -0.01, "RPBE": 0.05}, {"member": "Zn", "r²SCAN": 0.32, "PBEsol": -0.07, "RPBE": 0.05}, {"member": "Ga", "r²SCAN": 0.35, "PBEsol": -0.06, "RPBE": 0.07}, {"member": "Ge", "r²SCAN": 0.42, "PBEsol": 0.04, "RPBE": 0.19}, {"member": "Y", "note": "The guest's places with and without the vacancy are 1.6 Å apart, so the difference between two sites might count as binding."}, {"member": "Zr", "r²SCAN": 0.0, "PBEsol": -0.04, "RPBE": -0.03}, {"member": "Nb", "r²SCAN": 0.01, "PBEsol": -0.01, "RPBE": -0.01}, {"member": "Mo", "r²SCAN": -0.02, "PBEsol": -0.03, "RPBE": -0.03}, {"member": "Ru", "r²SCAN": 0.25, "PBEsol": 0.2, "RPBE": 0.22}, {"member": "Rh", "r²SCAN": 0.52, "PBEsol": 0.25, "RPBE": 0.31}, {"member": "Pd", "r²SCAN": 0.63, "PBEsol": 0.3, "RPBE": 0.37}, {"member": "Ag", "r²SCAN": 0.64, "PBEsol": 0.16, "RPBE": 0.28}, {"member": "In", "note": "Its record lists a doubt.", "r²SCAN": 0.78, "PBEsol": 0.26, "RPBE": 0.4}, {"member": "Sn", "note": "Its record lists a doubt.", "r²SCAN": 0.81, "PBEsol": 0.32, "RPBE": 0.44}, {"member": "Sb", "note": "Its record lists a doubt.", "r²SCAN": 0.93, "PBEsol": 0.47, "RPBE": 0.6}, {"member": "La", "note": "The guest's places with and without the vacancy are 1.1 Å apart, so the difference between two sites might count as binding."}, {"member": "Hf", "r²SCAN": -0.01, "PBEsol": -0.04, "RPBE": -0.04}, {"member": "Ta", "r²SCAN": 0.03, "PBEsol": 0.01, "RPBE": 0.01}, {"member": "Re", "r²SCAN": 0.03, "PBEsol": -0.01, "RPBE": 0.01}, {"member": "Ir", "r²SCAN": 0.67, "PBEsol": 0.4, "RPBE": 0.45}, {"member": "Pt", "r²SCAN": 0.87, "PBEsol": 0.47, "RPBE": 0.52}, {"member": "Au", "r²SCAN": 0.85, "PBEsol": 0.35, "RPBE": 0.45}, {"member": "Bi", "note": "Its record lists a doubt.", "r²SCAN": 1.24, "PBEsol": 0.72, "RPBE": 0.85}]}, {"quantity": "the hop's barrier, in eV", "methods_and_checks": ["Plane-wave PAW DFT, on paths that a learned potential proposed, in cells of 100 to 120 atoms that learned potentials quenched. The other methods are single points on them, and PBEsol's and RPBE's are scaled to their own volumes. This sort of host hasn't been checked. In metallic glasses, changes between guests in the main method's mean activation over the host's own atom missed those in measured activation energies of diffusion by 105% of their size. Sites differ, and one guest's barriers in one host scatter by a median 60% of their mean."], "members": [{"member": "Li", "PBEsol": 1.11, "RPBE": 0.99}, {"member": "Be", "r²SCAN": 0.68, "PBEsol": 0.87, "RPBE": 0.71}, {"member": "B", "note": "Its record lists a doubt.", "r²SCAN": 1.32, "PBEsol": 1.46, "RPBE": 1.26}, {"member": "Na", "note": "Its record lists a doubt.", "r²SCAN": 0.52, "PBEsol": 0.27, "RPBE": 0.28}, {"member": "Mg", "r²SCAN": 0.96, "PBEsol": 0.74, "RPBE": 0.72}, {"member": "Al", "r²SCAN": 1.01, "PBEsol": 1.05, "RPBE": 0.91}, {"member": "Si", "r²SCAN": 0.71, "PBEsol": 0.79, "RPBE": 0.68}, {"member": "P", "r²SCAN": 1.13, "PBEsol": 1.04, "RPBE": 1.04}, {"member": "K", "note": "Its record lists a doubt.", "r²SCAN": 0.87, "PBEsol": 0.92, "RPBE": 0.77}, {"member": "Ti", "PBEsol": 1.94}, {"member": "V", "r²SCAN": 2.03, "PBEsol": 2.42, "RPBE": 2.13}, {"member": "Cr"}, {"member": "Fe"}, {"member": "Co"}, {"member": "Ni"}, {"member": "Cu", "r²SCAN": 0.73, "PBEsol": 0.78, "RPBE": 0.65}, {"member": "Zn", "r²SCAN": 0.7, "PBEsol": 0.55, "RPBE": 0.49}, {"member": "Ga", "r²SCAN": 0.7, "PBEsol": 0.48, "RPBE": 0.45}, {"member": "Ge", "r²SCAN": 0.84, "PBEsol": 0.68, "RPBE": 0.69}, {"member": "Y", "note": "Its record lists a doubt.", "PBEsol": 0.26, "RPBE": 0.33}, {"member": "Zr", "r²SCAN": 0.36, "PBEsol": 0.58, "RPBE": 0.5}, {"member": "Nb", "r²SCAN": 1.83, "PBEsol": 2.02, "RPBE": 1.85}, {"member": "Mo", "r²SCAN": 2.24, "PBEsol": 2.35, "RPBE": 2.16}, {"member": "Ru", "r²SCAN": 2.23, "PBEsol": 2.32, "RPBE": 2.13}, {"member": "Rh", "r²SCAN": 1.72, "PBEsol": 1.75, "RPBE": 1.59}, {"member": "Pd", "r²SCAN": 1.18, "PBEsol": 1.16, "RPBE": 1.01}, {"member": "Ag", "r²SCAN": 0.8, "PBEsol": 0.65, "RPBE": 0.58}, {"member": "In", "note": "Its record lists a doubt.", "r²SCAN": 0.68, "PBEsol": 0.4, "RPBE": 0.4}, {"member": "Sn", "note": "Its record lists a doubt.", "r²SCAN": 0.67, "PBEsol": 0.4, "RPBE": 0.41}, {"member": "Sb", "note": "Its record lists a doubt.", "r²SCAN": 0.72, "PBEsol": 0.59, "RPBE": 0.61}, {"member": "La", "note": "Its record lists a doubt.", "r²SCAN": 1.23, "PBEsol": 0.91, "RPBE": 0.96}, {"member": "Hf", "PBEsol": 1.52, "RPBE": 1.36}, {"member": "Ta", "r²SCAN": 2.08, "PBEsol": 2.11, "RPBE": 1.97}, {"member": "W", "r²SCAN": 2.32, "RPBE": 2.23}, {"member": "Re", "r²SCAN": 2.29, "PBEsol": 2.4, "RPBE": 2.22}, {"member": "Ir", "r²SCAN": 1.82, "PBEsol": 1.88, "RPBE": 1.69}, {"member": "Pt", "r²SCAN": 1.34, "PBEsol": 1.34, "RPBE": 1.16}, {"member": "Au", "r²SCAN": 0.71, "PBEsol": 0.62, "RPBE": 0.51}, {"member": "Bi", "note": "Its record lists a doubt.", "r²SCAN": 0.44, "PBEsol": 0.27, "RPBE": 0.32}]}, {"quantity": "the energy of forming the vacancy beside the guest and making the hop, over that for the host's own atom, in eV", "methods_and_checks": ["Plane-wave PAW DFT, on paths that a learned potential proposed, in cells of 100 to 120 atoms that learned potentials quenched. The other methods are single points on them, and PBEsol's and RPBE's are scaled to their own volumes. This sort of host hasn't been checked. In metallic glasses, changes between guests in the main method's mean activation over the host's own atom missed those in measured activation energies of diffusion by 105% of their size. Sites differ, and one guest's barriers in one host scatter by a median 60% of their mean."], "members": [{"member": "Li", "PBEsol": -1.15, "RPBE": -1.12}, {"member": "Be", "r²SCAN": -1.63, "PBEsol": -1.49, "RPBE": -1.43}, {"member": "B", "note": "Beside the vacancy the guest led to an arrangement that is lower for the host's own atom too, and that gain would count as binding."}, {"member": "Na", "note": "Its record lists a doubt.", "PBEsol": -2.25, "RPBE": -2.23}, {"member": "Mg", "r²SCAN": -1.68, "PBEsol": -1.56, "RPBE": -1.52}, {"member": "Al", "r²SCAN": -1.2, "PBEsol": -1.23, "RPBE": -1.16}, {"member": "Si", "r²SCAN": -1.68, "PBEsol": -1.68, "RPBE": -1.57}, {"member": "P", "r²SCAN": -1.82, "PBEsol": -1.66, "RPBE": -1.6}, {"member": "K", "note": "Its record lists a doubt.", "r²SCAN": -4.0, "PBEsol": -3.53, "RPBE": -3.62}, {"member": "Ti", "PBEsol": -0.42, "RPBE": -0.43}, {"member": "V", "r²SCAN": -0.22, "PBEsol": 0.06, "RPBE": -0.04}, {"member": "Cr"}, {"member": "Fe"}, {"member": "Co"}, {"member": "Ni"}, {"member": "Cu", "r²SCAN": -1.81, "PBEsol": -1.64, "RPBE": -1.63}, {"member": "Zn", "r²SCAN": -1.95, "PBEsol": -1.81, "RPBE": -1.8}, {"member": "Ga", "r²SCAN": -1.98, "PBEsol": -1.89, "RPBE": -1.84}, {"member": "Ge", "r²SCAN": -1.9, "PBEsol": -1.79, "RPBE": -1.73}, {"member": "Y", "note": "The guest's places with and without the vacancy are 1.6 Å apart, so the difference between two sites might count as binding."}, {"member": "Zr", "r²SCAN": -1.97, "PBEsol": -1.82, "RPBE": -1.7}, {"member": "Nb", "r²SCAN": -0.5, "PBEsol": -0.4, "RPBE": -0.37}, {"member": "Mo", "r²SCAN": -0.06, "PBEsol": -0.04, "RPBE": -0.05}, {"member": "Ru", "r²SCAN": -0.35, "PBEsol": -0.31, "RPBE": -0.32}, {"member": "Rh", "r²SCAN": -1.12, "PBEsol": -0.93, "RPBE": -0.96}, {"member": "Pd", "r²SCAN": -1.78, "PBEsol": -1.57, "RPBE": -1.6}, {"member": "Ag", "r²SCAN": -2.17, "PBEsol": -1.94, "RPBE": -1.94}, {"member": "In", "note": "Its record lists a doubt.", "r²SCAN": -2.42, "PBEsol": -2.29, "RPBE": -2.23}, {"member": "Sn", "note": "Its record lists a doubt.", "r²SCAN": -2.46, "PBEsol": -2.35, "RPBE": -2.27}, {"member": "Sb", "note": "Its record lists a doubt.", "r²SCAN": -2.53, "PBEsol": -2.31, "RPBE": -2.22}, {"member": "La", "note": "The guest's places with and without the vacancy are 1.1 Å apart, so the difference between two sites might count as binding."}, {"member": "Hf", "PBEsol": -0.87, "RPBE": -0.84}, {"member": "Ta", "r²SCAN": -0.28, "PBEsol": -0.33, "RPBE": -0.28}, {"member": "Re", "r²SCAN": -0.06, "PBEsol": -0.02, "RPBE": -0.03}, {"member": "Ir", "r²SCAN": -1.17, "PBEsol": -0.95, "RPBE": -0.99}, {"member": "Pt", "r²SCAN": -1.85, "PBEsol": -1.56, "RPBE": -1.59}, {"member": "Au", "r²SCAN": -2.47, "PBEsol": -2.16, "RPBE": -2.17}, {"member": "Bi", "note": "Its record lists a doubt.", "PBEsol": -2.88, "RPBE": -2.76}]}]}